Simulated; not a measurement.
{"formula": "Ag8InGa4", "space_group": "C2/m", "property": "electric field gradients and quadrupole couplings", "method": {"name": "r²SCAN", "program": "dft", "known_error": "In our tests on 74 crystals, 83 quadrupole couplings of various elements lay typically 10% from the measured ones, and within 25% four times in five, though small ones can be far off."}, "notes": ["Spin–orbit coupling is left out, which can move the gradients at and beside In. In our tests it moved some heavy elements' by next to nothing, and Bi's in Bi₂Se₃ by over half."], "caution": "Some of these results are doubtful; see the notes after them.", "structure": {"cell": {"a": 9.293, "b": 4.064, "c": 12.051, "beta": 94.51}, "sites": [["Ag", "4i", 0.0734, 0, 0.765], ["Ag", "4i", 0.2363, 0, 0.3167], ["Ag", "4i", 0.3032, 0, 0.0834], ["Ag", "4i", 0.4555, 0, 0.6109], ["In", "2a", 0, 0, 0], ["Ga", "4i", 0.1489, 0, 0.5391], ["Ga", "4i", 0.3788, 0, 0.8333]], "relaxed_in": "r²SCAN", "starting_structure": "a calculated one from the Alexandria database"}, "values": {"sites": null}, "ground_state": {"method": "r²SCAN", "program": "dft", "energy_above_hull_meV_per_atom": 58, "magnetic_order": "none"}, "notes_on_the_results": {"notes": ["The gradients are for atoms at rest. Vzz is the tensor's principal value of largest size, in 10²¹ V/m², and η its asymmetry. C_Q is the size of eQVzz/h, for ⁶⁹Ga, which has spin 3/2 and Q = +171 mb (Stone, IAEA, INDC(NDS)-0833, 2021). A site's number counts its element's sites in the structure's order. None is given as a value, since a gradient at Ga didn't settle.", "At Ga1, Vzz = +1.96 at 81° to its shortest bond (to Ag) and η = 0.86, so ⁶⁹Ga has C_Q = 8.09 MHz and its NQR line at 4.52 MHz. A coarser mesh of k-points changes it by 8%.", "The gradient at Ga2 didn't settle, since its Vzz of about −0.43 changes by 0.16 on a coarser mesh of k-points.", "By Löwdin's projections, Ga1's p orbital along the axis of Vzz holds 0.75 electrons, and the two across it 0.85 each on average. These counts move charge from anions to cations, so they compare only between sites with like neighbours, and to about 0.03 electron. In our tests an imbalance of under 0.2 electron followed the gradient poorly.", "Vzz at other sites: Ag1 +1.34, Ag2 −1.86, Ag3 −1.03, Ag4 −0.84, In −3.52. Vzz at Ag4 is unsure, since it changes much with the k-points.", "At another element's site that isn't called unsure, a coarser mesh of k-points may change the gradient by up to a quarter, or by 0.04 × 10²¹ V/m² where it is small."]}, "run_times": {"this_property": ["r²SCAN single point with electric field gradients, 2 runs (13 atoms): 28 s (384 k-points) and 46 s (882 k-points) on 16 vCPUs (Intel Xeon).", "r²SCAN single point (13 atoms, 384 k-points): 33 s on 16 vCPUs (Intel Xeon).", "Together these used 29 vCPU-minutes."]}}